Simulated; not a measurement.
{"step": "N• + H₂ → N–H + H", "site": "a dangling bond on N, backed by two Si", "place": "0.4 Å into the Si from interface 1, Si(001) under Si₃N₄", "stack": "Si₃N₄ on Si(001)", "series": ["the step X• + H₂ → X–H + H (X is the site's own atom), at the dangling bonds in a stack of Si₃N₄ on Si(001)"], "model": "The clean cell has 253 atoms and is 11.5 × 11.5 Å in the plane. It repeats 19 Å of Si and 10 Å of amorphous Si₃N₄, with no vacuum. In the plane the Si has r²SCAN's lattice constant (a = 5.444 Å). The film is one small network of about 2.9 g/cm³, which stands in for the glass. 12% of its atoms are H, which its band edges and permittivity leave out. The channel's atoms with one, two and three bonds to N number 1, 6 and 2 at interface 1, and 2, 5 and 3 at interface 2. The cell has one twofold N atom and one fourfold N atom. The cell is one of 48 networks that were annealed by switching bonds under a model of springs, with 18 H atoms on chosen sorts of site. The learned potential PET-MAD relaxed the lowest, and r²SCAN chose among eight for a low energy, a clean gap, a small field in the channel and a usual density. The cell was aged until 47 anneals and pushes with PET-MAD proposed nothing that r²SCAN put 0.01 eV lower. r²SCAN then relaxed its atoms and its period. A real interface has many local structures, and this is only one.", "method": "Plane-wave PAW DFT in our DFT code, with waves that fade out about a cutoff of 510 eV and end at 561, the one k-point (¼, ¼, ¼) and 0.01 eV of Gaussian smearing. A model of springs sketched routes for this step, with its possible partners and the sides from which they meet. A learned potential followed those, and proposed 3 routes. The meta-GGA r²SCAN took a single point at each one's top, and relaxed the ends of each, with all atoms free in a fixed lattice. It ran a climbing-image nudged elastic band of five inner images on 2 of them, and the one with about the lowest top is given, with a preference for the named bonds and for low ends. The screened hybrid HSE06 then relaxed that route's ends and band again. The values in the double range-separated hybrid HISS and the long-range corrected hybrid LC-ωPBE are single points on HSE06's structures. The values in r²SCAN+rVV10 and the GGA RPBE are single points on r²SCAN's structures. The periodic images of each stage's fitted dipole are removed by this study's own model of layered dielectrics. Every functional's start, top and end were solved with a search for lower electronic states. This is one step at one site of one model, and another mechanism can be lower. The energies have no vibrations, tunnelling or temperature.", "known_errors": "Against 10 measured activation energies of H₂'s reaction with dangling bonds and of the H's loss, with zero-point terms, HSE06 was 0.35 eV off on average (16% of their size). That missed our marks, but beat predicting no change between like cases. The others' mean misses were: HISS 0.36 eV (17%), r²SCAN 0.39 eV (18%). At the Si and Ge of a channel, its barriers counted from H₂ in the gas were on average 0.33 eV too low (21%), and its energies to free an H atom 0.48 eV too high (18%). Some of the measured barriers count from H₂ dissolved in the oxide, which could move that first error by 0.1 eV (6%) either way. Those are all in Si, SiGe, SiC or SiO₂, and no other material's, passivant's or step's energy was checked. In 162 cases drawn at random, a wider search from another seed found a top over 0.1 eV lower in r²SCAN for 11, by up to 1.05 eV (65% of its barrier). In 124 cases, VASP's r²SCAN barrier on the same structures differed by 0.01 eV on average (0.9%). A site alone was relaxed once from the clean stack's structure, with no search for lower forms. ", "notes": ["In HSE06 and r²SCAN the H that is given off ends bonded to Si191, and not as a free atom.", "In r²SCAN another route's start, with the reactants placed otherwise, lies 0.27 eV under this one's, so the barrier from there is that much higher.", "In HSE06, HISS, LC-ωPBE, r²SCAN, r²SCAN+rVV10 and RPBE the end has a hole in the stack's own bands, or on atoms further from the site. Its energy then may depend on this thin cell, so no barrier or reaction energy uses it.", "In r²SCAN, r²SCAN+rVV10 and RPBE the top has a hole in the stack's own bands, or on atoms further from the site. Its energy then may depend on this thin cell, so no barrier or reaction energy uses it."], "conventions": "The reaction energy is the end's less the start's. Each is this route's own local minimum, with the reactants or the products side by side, and their lowest form can lie well under it. Atoms keep their numbers in the clean stack, but for added ones and the site's own H, which follow those, and z runs across the layers. Each near atom is given in one periodic image, so a bond may cross the cell's edge. An IAO charge is an atom's charge in our DFT code's intrinsic atomic orbitals.", "bonds_in_HSE06": {"broken": ["H254–H255"], "formed": ["N151–H254", "Si191–H255"]}, "barrier_eV": {"HSE06": 0.22, "HISS": 0.37, "LC-ωPBE": 0.5}, "eV over the neutral dangling bond alone and H₂ in the gas": {"start": {"HSE06": 0.76, "HISS": 0.72, "LC-ωPBE": 0.76, "r²SCAN": 0.76, "r²SCAN+rVV10": 0.66, "RPBE": 1.09}, "top": {"HSE06": 0.98, "HISS": 1.1, "LC-ωPBE": 1.26}}, "eV over the neutral passivated site alone and a free H atom": {"start": {"HSE06": 0.32, "HISS": 0.5, "LC-ωPBE": 0.76, "r²SCAN": -0.04, "r²SCAN+rVV10": -0.09, "RPBE": 0.12}, "top": {"HSE06": 0.53, "HISS": 0.88, "LC-ωPBE": 1.27}}, "reaction_energy_between_the_separated_parts_eV": {"HSE06": 0.44, "HISS": 0.22, "LC-ωPBE": 0.0, "r²SCAN": 0.79, "r²SCAN+rVV10": 0.75, "RPBE": 0.97}, "agreement_of_the_functionals": {"spread_of_the_barrier": "0.28 eV, or 127% of HSE06's barrier"}, "paths": {"HSE06": {"distance_along_it_angstrom": [0.0, 0.5, 1.08, 1.58, 2.02, 2.55, 2.95], "uncorrected_energy_eV": [0.0, 0.04, 0.08, 0.22, -0.6, -1.05, -1.09], "lengths_angstrom": {"N151–H254": [2.72, 2.31, 1.98, 1.51, 1.07, 1.02, 1.02], "Si191–H255": [1.95, 1.95, 1.97, 1.77, 1.54, 1.5, 1.5], "H254–H255": [0.76, 0.76, 0.76, 0.89, 1.4, 1.93, 2.1]}}, "r²SCAN": {"distance_along_it_angstrom": [0.0, 0.49, 0.98, 1.42, 1.85, 2.34, 2.82], "uncorrected_energy_eV": [0.0, 0.03, 0.05, 0.12, -0.55, -1.05, -1.13], "lengths_angstrom": {"N151–H254": [2.66, 2.26, 1.96, 1.56, 1.09, 1.03, 1.03], "Si191–H255": [1.92, 1.91, 1.91, 1.78, 1.55, 1.5, 1.5], "H254–H255": [0.76, 0.76, 0.77, 0.86, 1.32, 1.83, 2.1]}}}, "hydrogen's_vibrations_in_r²SCAN": {"moving_atoms_with_all_others_held": ["H254", "H255"], "harmonic_modes_per_cm": {"start": [394, 408, 497, 700, 1060, 4091], "top": ["236i", 708, 975, 1170, 1311, 2370], "end": [537, 839, 1035, 1126, 2080, 3231], "H₂ in the gas": [4437]}, "zero_point_energy_to_add_eV": {"barrier": {"H": -0.038, "D": -0.027}, "top_over_H₂_in_the_gas": {"H": 0.13, "D": 0.09}, "reverse_barrier": {"H": -0.143, "D": -0.101}, "reaction_energy": {"H": 0.105, "D": 0.074}}}, "rates": {"about": "Estimates as (kT/h) exp(−barrier/kT), with any zero-point term above, and with no entropy or tunnelling. They are for atoms that already lie as at that end, so the supply of a reactant isn't in them. A barrier under 0.15 eV has none, nor has a path with no top between its ends, or an end that is held or that lies over a dip. The isotope ratio is from the harmonic partition functions of the modes above. An error of 0.1 eV is a factor of 18 at 125 °C, and of 6 at 400 °C.", "forward at 125 °C": {"log10_per_second": {"HSE06": 10.6, "HISS": 8.7, "LC-ωPBE": 7.1}, "spread_in_decades": 3.5, "rate_over_that_with_D_for_every_moving_H": 2.1}, "forward at 400 °C": {"log10_per_second": {"HSE06": 11.8, "HISS": 10.7, "LC-ωPBE": 9.7}, "spread_in_decades": 2.1, "rate_over_that_with_D_for_every_moving_H": 1.9}}, "electrons_in_HSE06": {"gap of Si, eV": 1.13, "start": {"iao_charges": {"H254": 0.1, "H255": -0.02, "N151": -1.0}, "hirshfeld_spins": {"N151": 0.27, "Si108": 0.08, "Si104": 0.08, "Si113": 0.06}, "localised orbitals over the valence edge of Si": [{"eV": 0.34, "spin": "down", "filling": 0.0, "largest_shares": {"N151": 0.22, "Si104": 0.08, "Si108": 0.08, "Si113": 0.06}}]}, "top": {"iao_charges": {"H254": 0.2, "H255": -0.16, "N151": -1.01}, "hirshfeld_spins": {"N151": 0.13, "Si108": 0.08, "Si104": 0.06, "Si113": 0.06}, "localised orbitals over the valence edge of Si": [{"eV": 0.11, "spin": "down", "filling": 0.0, "largest_shares": {"N151": 0.1, "Si108": 0.07, "Si104": 0.06, "Si113": 0.05}}]}, "end": {"iao_charges": {"H254": 0.32, "H255": -0.23, "N151": -0.98}, "hirshfeld_spins": {"N248": 0.05, "Si108": 0.04, "Si113": 0.03, "Si104": 0.03}}}, "ends_in_HSE06": {"start": [{"atom": "H254", "bonds_angstrom": {"H255": 0.759}}, {"atom": "H255", "bonds_angstrom": {"H254": 0.759}}, {"atom": "N151", "bonds_angstrom": {"Si113": 1.672, "Si111": 1.678}, "bond_angles_degrees": [137.9]}], "end": [{"atom": "H254", "bonds_angstrom": {"N151": 1.024}}, {"atom": "H255", "bonds_angstrom": {"Si191": 1.501}}, {"atom": "N151", "bonds_angstrom": {"H254": 1.024, "Si111": 1.761, "Si113": 1.766}, "bond_angles_degrees": [109.7, 111.6, 131.4]}]}, "near_atoms_in_HSE06_angstrom": {"start": {"H255": [0.51, 0.49, -0.29], "H254": [0.31, -0.13, 0.12], "Si191": [-0.86, 1.62, 0.51], "N227": [1.64, -1.58, 0.5], "N242": [-1.28, 0.52, 1.84], "N248": [-1.11, 1.58, -1.27], "N151": [-1.34, -1.41, -1.63], "Si113": [-1.3, 0.13, -2.28], "N208": [0.54, 2.58, 0.92], "Si158": [2.75, -0.51, -0.29], "N149": [-0.58, -2.34, 2.01], "Si190": [-1.53, -1.03, 2.61], "H150": [-1.0, -2.74, 1.17], "Si159": [1.15, -2.41, 1.94], "H134": [2.83, 1.55, 0.71], "Si117": [2.43, 0.62, -2.38], "N224": [-2.15, 2.65, 1.03], "N133": [3.47, 0.78, 0.52], "H142": [-3.24, -1.39, 1.22], "Si108": [0.58, 0.13, -3.74], "Si111": [-1.38, -2.99, -2.18], "N127": [-1.63, -4.18, -0.93], "Si104": [-3.28, 0.26, -3.63]}, "top, those over 0.1 Å from the start": {"H255": [0.0, 0.0, 0.0], "H254": [-0.45, -0.62, -0.46], "Si191": [-0.81, 1.5, 0.48], "N151": [-1.24, -1.32, -1.54], "H150": [-1.06, -2.83, 1.26]}, "end, those over 0.1 Å from the start": {"H255": [0.24, 0.34, 0.04], "H254": [-0.59, -1.42, -0.76], "Si191": [-0.68, 1.43, 0.5], "N227": [1.53, -1.6, 0.47], "N242": [-1.25, 0.47, 1.95], "N248": [-1.13, 1.62, -1.38], "N151": [-1.24, -1.41, -1.56], "Si158": [2.65, -0.48, -0.26], "N149": [-0.62, -2.41, 2.1], "H150": [-1.14, -3.0, 1.45], "N224": [-2.08, 2.53, 0.97]}}, "other_routes_in_r²SCAN": ["Its top lies 0.18 eV over the given one's."], "run_times": ["r²SCAN relaxation in our DFT code (253 atoms): 48 s on 16 vCPUs (AMD EPYC).", "r²SCAN single point with a search for lower states in our DFT code (253 atoms): 81 s on 16 vCPUs (AMD EPYC).", "sketches of the reaction's routes from a model of springs: 3 s on 2 vCPUs (Intel Xeon).", "searches for saddles and their ends with a learned potential, and not DFT (254 atoms): 69 s on one shared H100.", "r²SCAN single point in our DFT code, 3 runs (254 atoms): 91 to 125 s each on 16 vCPUs (Intel Xeon 6975P-C).", "r²SCAN relaxation of a reaction's end in our DFT code, 6 runs (254 atoms): 159 to 436 s each on 16 vCPUs (AMD EPYC, AMD EPYC 9755, Intel Xeon).", "r²SCAN elastic band in our DFT code, 2 runs (254 atoms): 2,982 to 5,154 s each on 16 vCPUs (Intel Xeon, Intel Xeon 6975P-C).", "r²SCAN single point with a search for lower states in our DFT code, 4 runs (252 to 254 atoms): 14 to 21 s each on one H100.", "r²SCAN relaxation of a reaction's end in our DFT code (252 atoms): 12 s on one H100.", "HSE06 single point with a search for lower states in our DFT code, 5 runs (252 to 254 atoms): 29 to 38 s each on one H100.", "HSE06 single point with a search for lower states in our DFT code (253 atoms): 26 s on one H200.", "HSE06 relaxation in our DFT code (253 atoms): 280 s on 16 vCPUs (AMD EPYC).", "HSE06 single point with a search for lower states in our DFT code (253 atoms): 389 s on 32 vCPUs (AMD EPYC).", "HSE06 relaxation of a reaction's end in our DFT code, 3 runs (252 to 254 atoms): 23 to 34 s each on one H100.", "HSE06 elastic band in our DFT code (254 atoms): 167 s on one H100.", "HISS single point with a search for lower states in our DFT code, 4 runs (252 to 254 atoms): 45 to 67 s each on one H100.", "HISS single point with a search for lower states in our DFT code (253 atoms): 376 s on 32 vCPUs (AMD EPYC).", "RPBE single point with a search for lower states in our DFT code, 4 runs (252 to 254 atoms): 11 to 19 s each on one H100.", "RPBE single point with a search for lower states in our DFT code (253 atoms): 102 s on 16 vCPUs (AMD EPYC).", "r²SCAN+rVV10 single point with a search for lower states in our DFT code, 4 runs (252 to 254 atoms): 12 to 21 s each on one H100.", "r²SCAN+rVV10 single point with a search for lower states in our DFT code (253 atoms): 123 s on 16 vCPUs (AMD EPYC).", "LC-ωPBE single point with a search for lower states in our DFT code, 4 runs (252 to 254 atoms): 90 to 114 s each on one H100.", "LC-ωPBE single point with a search for lower states in our DFT code (253 atoms): 68 s on one H200.", "r²SCAN displacements of hydrogen in our DFT code, 3 runs (254 atoms): 722 to 2,373 s each on 16 vCPUs (Intel Xeon)."]}